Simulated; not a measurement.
{"formula": "RbNbSBr4", "space_group": "C2", "property": "relaxed structure and formation energy", "method": {"name": "r²SCAN+rVV10", "program": "dft"}, "notes": ["The hull is built from a list of measured and predicted phases of these elements, in the same method. Most of those were relaxed by a learned potential and then loosely by DFT, which in a few left the potential's cell as it was.", "In our tests the cohesive energies of 22 transition metals missed by 0.4 eV per atom on average, and a compound carries its elements' errors in proportion.", "A label such as Br1 counts that element's sites, in the structure's order.", "The formation energy is relative to bcc Rb, bcc Nb, orthorhombic S₈ and solid Br₂.", "Our list of phases has no other structure of this formula, so none was compared.", "The gap of a halide in r²SCAN+rVV10 is typically 25 to 35% too narrow, by our tests."], "values": {"formation_energy_eV_per_atom": -1.32, "energy_above_hull_meV_per_atom": 26, "cohesive_energy_eV_per_atom": 3.69, "band_gap_eV": 1.87, "gap_is_direct": false, "least_direct_gap_eV": 1.99, "density_g_per_cm3": 4.09, "volume_Å3_per_atom": 30.71, "magnetic_order": "none", "dimensions_of_bonding": 3, "is_polar": true, "nearest_neighbours_Å": {"Nb–S": 2.15, "Nb–Br": 2.53, "Rb–Br": 3.58}, "neighbours": {"Rb": "10 Br at 3.58 to 3.78 Å and 2 S at 3.66 Å [RbBr₁₀S₂ cuboctahedron]", "Nb": "2 S at 2.15 and 3.09 Å and 4 Br (2 at 2.53 and 2 at 2.55 Å)", "S": "2 Nb at 2.15 and 3.09 Å (180° apart) and 2 Rb at 3.66 Å", "Br1": "1 Nb at 2.53 Å and 2 Rb at 3.58 and 3.63 Å", "Br2": "1 Nb at 2.55 Å and 3 Rb (1 at 3.71, 1 at 3.77 and 1 at 3.78 Å)"}, "lowest_mixture_of_other_formulas": [{"formula": "Rb2NbBr6", "space_group": "I4/mmm", "share_of_atoms": 0.643, "formation_energy_eV_per_atom": -1.533, "structure_is_by_analogy": true}, {"formula": "NbS2Br2", "space_group": "C2/m", "share_of_atoms": 0.357, "formation_energy_eV_per_atom": -1.01, "structure_is_from": "the Materials Project"}], "energy_above_that_mixture_meV_per_atom": 26}, "structure": {"cell": {"a": 11.925, "b": 5.242, "c": 7.325, "beta": 110.1}, "sites": [["Rb", "2a", 0, 0, 0], ["Nb", "2b", 0, 0.5869, 0.5], ["S", "2b", 0, 0.9972, 0.5], ["Br", "4c", 0.1493, 0.4931, 0.333], ["Br", "4c", 0.163, 0.4906, 0.8242]], "relaxed_in": "r²SCAN+rVV10", "before_relaxation": {"source": "a calculated one, made by putting other elements into a structure from the Materials Project or the Crystallography Open Database and relaxing it with the learned potential PET-OMat", "space_group": "C2", "cell": {"a": 14.283, "b": 5.223, "c": 7.549, "beta": 106.4}, "sites": [["Rb", "2a", 0, 0, 0], ["Nb", "2b", 0, 0.5838, 0.5], ["S", "2b", 0, 0.9997, 0.5], ["Br", "4c", 0.1278, 0.4919, 0.3284], ["Br", "4c", 0.1326, 0.4918, 0.8035]]}}, "notes_on_the_results": {"notes": ["DFT reaches this structure both by itself and after a learned potential has taken the relaxation's first steps. No distortion of lower symmetry was looked for, except any that an order of spins or orbitals brings, so the crystal may be unstable against one.", "Through its 2 S and 4 Br, Nb shares corners with 2 Nb (Nb–S–Nb 180°). That count leaves out Rb.", "The crystal's strongest bonds, judged by their lengths, formed layers before its relaxation, and now form a three-dimensional network. A bond that joins them, Rb–Br, has shortened from 5.03 to 3.77 Å.", "No moments survive from a start with parallel spins.", "The band gap is indirect, from a point near k = (0.77, 0.43, 0.1) to the zone-boundary point k = (1, 0, 0). The least direct gap lies at the zone-boundary point k = (1, 0, 0). Here k is in the reciprocal axes of the conventional cell."], "on_the_method": {"known_error": "On compounds with a large volume per atom in our tests, it missed measured formation enthalpies by 0.06 eV per atom and volumes by 1.7% on average. Its competing phases and elements may have used any of our builds. Put on one zero, their energies agreed within 0.13 meV per atom in nine of ten, but about one magnetic run in fifty ended in another state."}}, "run_times": {"relaxation_and_ground_state": ["r²SCAN+rVV10 single point, 3 runs (7 atoms): from 9 s (36 k-points, spin-polarised) to 29 s (200 k-points) on 4 vCPUs, summing to 47 s.", "r²SCAN+rVV10 relaxation, 3 runs (7 atoms): from 13 s (30 k-points, 2 steps) to 20 s (36 k-points, 9 steps) on 4 vCPUs, summing to 47 s.", "r²SCAN+rVV10 single point with band energies, 2 runs (7 atoms, 48 k-points): 16 s (bands at 29 k-points) and 28 s (bands at 88 k-points) on 4 vCPUs (Intel Xeon).", "Together these used 9.2 vCPU-minutes."]}}